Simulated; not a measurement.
{"formula": "FeSe2O5", "space_group": "Pbcn", "property": "band gap", "method": {"name": "HSE06, without phonons or spin–orbit coupling", "program": "dft", "known_error": "In our tests on 44 magnetic insulators of 3d metals, HSE06 missed the measured gap, mostly an edge of absorption, by 0.7 eV on average, and was usually too wide."}, "notes": ["HSE06's band edges were sought on its k-mesh, at points where the ground state's bands lie at or near their edges, and where its own levels pointed to a narrower gap. So a place that symmetry doesn't fix is usually taken from those bands, and is only rough.", "Excitations within a partly filled d shell can absorb light far below this gap.", "Coordinates of k are in the reciprocal axes of the conventional cell.", "The remaining notes are on the crystal's structure and ground state.", "r²SCAN+U can choose the wrong magnetic order, or give one to a crystal that really has none."], "structure": {"cell": {"a": 6.804, "b": 10.526, "c": 6.21}, "sites": [["Fe", "4c", 0, 0.0584, 0.25], ["Se", "8d", 0.1321, 0.3452, 0.0354], ["O", "4c", 0, 0.4301, 0.25], ["O", "8d", 0.1558, 0.0709, 0.5523], ["O", "8d", 0.1919, 0.2099, 0.1589]], "relaxed_in": "r²SCAN+U (U = 2.5 eV on Fe)", "starting_structure": "a calculated one from the Alexandria database"}, "values": {"band_gap_eV": 2.83, "gap_type": "indirect", "valence_top_at": "near k = (0.17, 0.11, 0.47)", "conduction_bottom_at": "Γ", "least_direct_gap_eV": 2.88, "least_direct_gap_at": "Γ", "sizes_of_the_largest_moments_within_atomic_spheres_μB": {"Fe": 3.51}}, "ground_state": {"method": "r²SCAN+U", "program": "dft", "energy_above_hull_meV_per_atom": 32, "band_gap_eV": 2.32, "magnetic_order": "antiferromagnetic"}, "run_times": {"this_property": ["HSE06 single point with band energies (32 atoms, 18 k-points, bands at 7 k-points, spin-polarised): 2.1 min on 16 vCPUs (AMD EPYC)."]}}